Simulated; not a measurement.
{"formula": "Mg5Te4Se", "space_group": "P3m1", "property": "second-order optical susceptibility", "method": {"name": "r²SCAN perturbation theory to third order, for the electrons at low frequency with the ions held, on the structure from r²SCAN+rVV10", "program": "The DFT code, with our own scripts for the figures over directions", "known_error": "In our tests on 17 crystals with gaps over 1.5 eV in r²SCAN, a main entry was typically 15% from the one measured with infrared light and at worst 3 times it, in NaNO₂, and small entries were far rougher."}, "notes": ["The response has local fields but no excitons, and keeps r²SCAN's own gap, which is about 2.5 eV on its k-mesh, though a mesh can miss the band edges.", "d is half of χ⁽²⁾, in Voigt's notation with x along a and z along c. Symmetry, and Kleinman's at low frequency, gives the entries that aren't listed, and all change sign in the inverted crystal.", "A powder's d is Kurtz and Perry's root mean square over orientations, which ignores phase matching. The largest d is a size, without its sign.", "Miller's ratio is the powder's d over the cube of the mean linear susceptibility.", "The values leave out spin–orbit coupling.", "The remaining notes are on the crystal's structure and ground state.", "The gap in r²SCAN+rVV10 is typically 20 to 30% too narrow, by our tests.", "With spin–orbit coupling a gap in r²SCAN+rVV10 is usually too narrow, so it needn't be nearer the real one than the gap without."], "values": {"powder_d_pm_per_V": 4.19, "largest_d_with_pump_and_harmonic_polarised_alike_pm_per_V": 7.11, "light_polarised_for_that_d": "along c", "d_pm_per_V": {"d33": -7.11, "d31": 4.0, "d22": -0.32}, "refractive_indices_for_light_polarised": {"across c": 2.196, "along c": 2.22}, "miller_ratio_pm_per_V": 0.073}, "structure": {"cell": {"a": 4.49, "c": 36.491}, "sites": [["Mg", "1a", 0, 0, 0], ["Mg", "1a", 0, 0, 0.1911], ["Mg", "1a", 0, 0, 0.3821], ["Mg", "1a", 0, 0, 0.5881], ["Mg", "1a", 0, 0, 0.794], ["Mg", "1b", "1/3", "2/3", 0.0878], ["Mg", "1b", "1/3", "2/3", 0.2788], ["Mg", "1b", "1/3", "2/3", 0.4851], ["Mg", "1b", "1/3", "2/3", 0.691], ["Mg", "1b", "1/3", "2/3", 0.897], ["Te", "1a", 0, 0, 0.1145], ["Te", "1a", 0, 0, 0.3056], ["Te", "1a", 0, 0, 0.5115], ["Te", "1a", 0, 0, 0.7175], ["Te", "1a", 0, 0, 0.9234], ["Te", "1b", "1/3", "2/3", 0.4085], ["Te", "1b", "1/3", "2/3", 0.6145], ["Te", "1b", "1/3", "2/3", 0.8205], ["Se", "1b", "1/3", "2/3", 0.0175], ["Se", "1b", "1/3", "2/3", 0.2086]], "relaxed_in": "r²SCAN+rVV10", "starting_structure": "a calculated one from the Alexandria database"}, "ground_state": {"method": "r²SCAN+rVV10", "program": "dft", "energy_above_hull_meV_per_atom": 19, "magnetic_order": "none"}, "run_times": {"this_property": ["r²SCAN DFPT Raman tensors and χ⁽²⁾ with their ground state (20 atoms, 25 k-points, 49-point k-mesh for the density and further k-points of its own for the field's response): 12 min on 16 vCPUs (AMD EPYC)."]}}